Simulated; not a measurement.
{"formula": "KLaTe4", "space_group": "P4/nbm", "property": "band gap", "method": {"name": "HSE06, without phonons or spin–orbit coupling, but for the values that name the coupling", "program": "dft", "known_error": "In our tests on 27 semiconductors to which it gave under 1 eV, HSE06 missed the measured gap by 0.2 eV on average."}, "notes": ["HSE06's band edges were sought on its k-mesh, at points where the ground state's bands lie at or near their edges, and where its own levels pointed to a narrower gap. So a place that symmetry doesn't fix is usually taken from those bands, and is only rough.", "The change that spin–orbit coupling makes to the gap is from HSE06 made self-consistent with it.", "In our tests on 16 gaps under 4 eV, HSE06 with the coupling was 0.2 eV narrower than measured on average, and it can be 1 eV narrower in an ionic crystal.", "Coordinates of k are in the reciprocal axes of the conventional cell."], "values": {"band_gap_eV": 0.99, "gap_type": "indirect", "valence_top_at": "Γ", "conduction_bottom_at": "near k = (0.29, 0.25, 0.04)", "least_direct_gap_eV": 1.82, "least_direct_gap_at": "Γ", "band_gap_with_spin_orbit_eV": 0.92, "least_direct_gap_with_spin_orbit_eV": 1.71}, "structure": {"origin_choice": 2, "cell": {"a": 6.983, "c": 8.749}, "sites": [["K", "2a", 0.25, 0.25, 0], ["La", "2b", 0.25, 0.25, 0.5], ["Te", "8m", 0.1088, 0.8912, 0.2764]], "relaxed_in": "r²SCAN+rVV10", "starting_structure": "a calculated one from the Alexandria database"}, "ground_state": {"method": "r²SCAN+rVV10", "program": "dft", "energy_above_hull_meV_per_atom": 7, "band_gap_eV": 0.69, "band_gap_with_spin_orbit_eV": 0.64, "magnetic_order": "none"}, "run_times": {"this_property": ["HSE06 single point with band energies, 2 runs (12 atoms, bands at 1 k-point): 14 s (32 k-points) and 19 s (8 k-points) on 16 vCPUs.", "HSE06+SOC single point with band energies (12 atoms, 8 k-points, bands at 1 k-point): 63 s on 32 vCPUs (Intel Xeon).", "Together these used 42 vCPU-minutes."]}}